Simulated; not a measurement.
{"formula": "La2YPt2AgIn3", "space_group": "Amm2", "property": "electric field gradients and quadrupole couplings", "method": {"name": "r²SCAN", "program": "dft", "known_error": "These runs use's own PAW data, which differ from the ground state's."}, "notes": ["The gradients are for atoms at rest. Vzz is the tensor's principal value of largest size. A coupling is the size of eQVzz/h, for the isotope's tabulated quadrupole moment Q (Stone, IAEA, INDC(NDS)-0833, 2021). A site's number counts its element's sites in the structure's order.", "Spin–orbit coupling is left out, which can move the gradients at and beside Pt and In. In our tests it moved some heavy elements' by next to nothing, and Bi's in Bi₂Se₃ by over half.", "We haven't compared a gradient at Pt with measurement, so the known error doesn't cover it."], "caution": "Some of these results are doubtful; see the notes after them.", "structure": {"cell": {"a": 4.035, "b": 13.571, "c": 7.807}, "sites": [["La", "4d", 0, 0.209, 0], ["Y", "2a", 0, 0, 0.3734], ["Pt", "4e", 0.5, 0.163, 0.2911], ["Ag", "2a", 0, 0, 0.7869], ["In", "2b", 0.5, 0, 0.0515], ["In", "4e", 0.5, 0.1253, 0.6578]], "relaxed_in": "r²SCAN", "starting_structure": "a calculated one from the Open Quantum Materials Database"}, "values": {"sites": {"La": {"Vzz_1e21_V_per_m2": -6.06, "asymmetry": 0.85, "isotope": "139La", "quadrupole_coupling_size_MHz": 30.2, "highest_NQR_line_MHz": 5.97}, "Y": {"Vzz_1e21_V_per_m2": 4.11, "asymmetry": 0.45}, "Pt": {"Vzz_1e21_V_per_m2": 42.3, "asymmetry": 0.03, "Vzz_axis": "along a"}, "Ag": {"Vzz_1e21_V_per_m2": 3.07, "asymmetry": 0.14}, "In1": {"Vzz_1e21_V_per_m2": -8.36, "asymmetry": 0.01, "isotope": "115In", "quadrupole_coupling_size_MHz": 156, "highest_NQR_line_MHz": 26.0}, "In2": {"Vzz_1e21_V_per_m2": -7.24, "asymmetry": 0.35, "isotope": "115In", "quadrupole_coupling_size_MHz": 135, "highest_NQR_line_MHz": 22.3}}}, "ground_state": {"method": "r²SCAN", "program": "dft", "energy_above_hull_meV_per_atom": 16, "magnetic_order": "none"}, "notes_on_the_results": {"notes": ["By Löwdin's projections in the DFT code, Pt's d orbitals hold 9.02 electrons, and dxy + dx²−y² − (dxz + dyz)/2 − dz² is 0.00, with z along the axis of Vzz. These counts move charge from anions to cations, so they compare only between sites with like neighbours, and to about 0.03 electron. A positive imbalance makes Vzz more positive, but uneven p orbitals, which aren't counted, often outweigh it.", "The gradient at Pt is what is left of large parts that cancel.", "At La, Y, Ag, In1 and In2, a coarser mesh of k-points may change the gradient by up to a quarter, or by 0.04 × 10²¹ V/m² where it is small.", "Where the asymmetry is near 1, Vzz's sign and axis say little."]}, "run_times": {"this_property": ["r²SCAN single point with electric field gradients (9 atoms, 1,920 k-points): 3.1 min on 4 vCPUs (Intel Xeon).", "r²SCAN single point with electric field gradients on a coarser k-mesh as a check (9 atoms, 864 k-points): 1.8 min on 4 vCPUs (Intel Xeon).", "r²SCAN single point (9 atoms, 420 k-points): 60 s on 4 vCPUs (AMD EPYC).", "Together these used 23 vCPU-minutes."]}}